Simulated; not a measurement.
{"formula": "YPuNBr3", "space_group": "C2/m", "property": "effective masses", "method": {"name": "r²SCAN+rVV10 without spin–orbit coupling or phonons, as the bare bands' conductivity masses, averaged over each edge's carriers at 300 K", "program": "The DFT code and BoltzTraP2 26.3.1"}, "notes": ["A carrier's mass is the harmonic mean over directions.", "The distance to the next band is the least at one k-point, among the states within 0.1 eV of the edge.", "The moments are held in their order, which a real crystal may have lost at 300 K. Another order, even of nearly the same energy, can halve or double a heavy mass.", "Values are capped at 50 mₑ. A heavier mass is only rough, and the interpolation's noise can make it far too light.", "In reality an actinide's 5f bands are much changed by spin–orbit coupling and by correlation, which are left out, so the figures for any edge that is made of them are only a rough guide.", "Coordinates of k are in the reciprocal axes of the conventional cell.", "The remaining notes are on the crystal's structure and ground state.", "A partly filled 5f shell has several states in r²SCAN, and a calculation can end in one that is up to 0.1 eV per atom above the lowest, with another gap and another ranking of the magnetic orders.", "r²SCAN puts the filled 5f levels of plutonium too high and the empty ones too low, so the real gap may be much wider than r²SCAN's, as it was by 1.5 to 2 eV in our tests of three dioxides.", "With spin–orbit coupling a gap in r²SCAN+rVV10 is usually too narrow, so it needn't be nearer the real one than the gap without.", "r²SCAN+rVV10 can choose the wrong magnetic order, or give one to a crystal that really has none."], "caution": "Some of these results are doubtful; see the notes after them.", "values": {"electron_mass_mₑ": 2.5, "electron_masses_by_direction_mₑ": {"along b": 1.9, "at 14° from a": 2.1, "at 14° from the normal to the ab plane": 5.6}, "electron_mass_within_layers_mₑ": 2.8, "electron_density_of_states_mass_mₑ": 2.1, "effective_density_of_conduction_states_at_300_K_per_cm3": 7.8e+19, "conduction_bottom_at": "zone-boundary point k = (1, 0, 0)", "distance_to_the_next_conduction_band_of_its_spin_eV": 0.2, "hole_mass_mₑ": "over 50", "hole_masses_by_direction_mₑ": {"along b": 27, "at 10° from the normal to the bc plane": "over 50", "at 10° from c": "over 50"}, "hole_mass_within_layers_mₑ": "over 50", "hole_density_of_states_mass_mₑ": 22, "effective_density_of_valence_states_at_300_K_per_cm3": 2.6e+21, "valence_top_at": "near k = (0.02, 0.42, −0.5)", "distance_to_the_next_valence_band_of_its_spin_eV": 0.16}, "structure": {"cell": {"a": 16.92, "b": 3.889, "c": 11.074, "beta": 120.72}, "sites": [["Y", "4i", 0.0812, 0, 0.4547], ["Pu", "4i", 0.367, 0, 0.2147], ["N", "4i", 0.0729, 0, 0.6522], ["Br", "4i", 0.1593, 0, 0.0163], ["Br", "4i", 0.2763, 0, 0.3861], ["Br", "4i", 0.4475, 0, 0.757]], "relaxed_in": "r²SCAN+rVV10", "starting_structure": "a calculated one from the Open Quantum Materials Database"}, "ground_state": {"method": "r²SCAN+rVV10", "program": "dft", "energy_above_hull_meV_per_atom": 11, "magnetic_order": "antiferromagnetic"}, "notes_on_the_results": {"notes": ["Holes, whose edge lies at a point near k = (0.02, 0.42, −0.5): 27.4 mₑ along b, 550 at 10° from the normal to the bc plane and 760 at 10° from c, with a harmonic mean of 76. Within the layers the mass runs from 27.4 mₑ along b to 660 at 16° from the normal to the ab plane, with a harmonic mean of 53, or 35.4 with the heavier counted as 50. Their density-of-states mass, with all bands and valleys, is 21.8 mₑ. At the edge's own wavevector, the next band of its spin lies 0.20 eV lower. Among the states within 0.1 eV of the edge, that vertical distance falls to about 0.16 eV.", "HSE06 puts the valence top at zone-boundary point k = (0.5, 0.5, −0.5), so the holes' masses may differ from these.", "The gap of these bands, 0.61 eV, is well under HSE06's, 2.07, so their edges may be other states than the real ones, or have other shapes.", "The remaining notes are on the crystal's structure and ground state.", "The ground state's moments on plutonium are the spins alone, without the orbital moments that spin–orbit coupling brings. The real moments on plutonium, and their order, may be quite different, or they may vanish.", "Against the structure on which the magnetic orders were first compared, the lowest one's relaxation strains the crystal by up to 1.0% and shifts atoms by up to 0.05 Å."], "on_the_method": {"known_error": "We have no test on magnets or on bands as narrow as its holes', whose masses depend strongly on the functional, and whose real carriers often hop as small polarons."}}, "run_times": {"this_property": ["r²SCAN+rVV10 single point with band energies, 6 runs (12 atoms, 144 k-points, spin-polarised): from 1.7 min (bands at 1 k-point) to 3.4 min (bands at 60 k-points) on 16 vCPUs (Intel Xeon), summing to 18 min.", "BoltzTraP2, band interpolation and Boltzmann transport (12 atoms, 10 bands, 250 irreducible k-points): 5 s on 4 vCPUs (AMD EPYC).", "Together these used 4.7 vCPU-hours."]}}